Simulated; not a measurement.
{"material": "amorphous B₃₇N₂₅Si₂₂H₁₆ at 2.419 g/cm³", "family": "covalent amorphous films", "design": {"base": "B", "second": "H", "second_percent": 16, "third": "N", "third_percent": 25, "fourth": "Si", "fourth_percent": 22, "packing": 92}, "nominal_atomic_percent": {"B": 37.0, "H": 16.0, "N": 25.0, "Si": 22.0}, "method": "One cell of this glass, which learned potentials quenched from the melt and DFT then relaxed. One cell's values scatter about the glass's. Springs hindered gas molecules from forming while it was hot, and where there is Si they also hinder any O from bonding to C or H. The density is an input. So fast a quench leaves far more dangling bonds than a real film has, and the composition may really crystallise or unmix. VASP then calculated the cells in r²SCAN+rVV10 at one k-point, without spin. A cell counts as relaxed if no force is over 0.15 eV/Å. A learned potential proposes how the ions follow a strain or a field, and directions in which it slides are pinned. That can leave one cell's modulus a fifth too high. The moduli are Voigt's averages, an upper bound. Neighbours are counted within 0.4 Å of the sum of their covalent radii but not across four-membered rings, and their means are over the atoms other than hydrogen. The mean bond length averages each kind of bond's median, and leaves out bonds to hydrogen. The formation energy is from the elements' crystals and molecules, whose runs had their own cutoff and k-meshes, with no correction. The electrons' responses are plain r²SCAN's. The spectrum is of independent electrons on a finer mesh, with the empty bands raised by HSE06's shift. The index is at 633 nm, from ε∞ in a finite field, with that spectrum's dispersion. A defect's absorption can pull a cell's index below √ε∞.", "check_against_measurements": {"summary": "Against measurements on deposited films, at their measured densities, this method's mean error, and its root-mean-square error in a change, were: Young's modulus 15% high and 31% (9 cases, and 4 with no value); index 31% high and 76% (10 cases, and 7 with no value); dielectric constant κ 4% low and 23% (13 cases, and 1 with no value). Over amorphous materials of all sorts, they were 1% high and 2% for 50 bond lengths, and 1% high and 13% for 53 coordination numbers. The index did no better than predicting no change. No formation energy or thermal conductivity was compared.", "properties": {"Young's modulus": {"bar": "missed, with an error in a change of 31%, against a bar of 22% and 143% for predicting no change", "least_change_taken_as_resolved": "37%"}, "dielectric constant κ": {"bar": "missed, with an error in a change of 23%, against a bar of 15% and 40% for predicting no change", "least_change_taken_as_resolved": "27%"}, "mean bond length": {"bar": "missed, with an error in a change of 2.7% among films, against a bar of 2% and 22% for predicting no change", "least_change_taken_as_resolved": "4%"}, "mean coordination number": {"bar": "missed, with an error in a change of 13% (15% among films), against a bar of 10% and 69% for predicting no change", "least_change_taken_as_resolved": "17%"}}, "failed": {"refractive index": "an error in a change of 76%, against a bar of 3.5% and 18% for predicting no change"}}, "doubts": ["Its gap in r²SCAN is under 0.25 eV on the spectrum's finer mesh, and defect levels often inflate such a cell's ε∞, which here is 7.4."], "atoms_in_the_cell": {"B": 42, "H": 18, "N": 28, "Si": 25}, "density_g_per_cm3": 2.419, "youngs_modulus_gpa": 202.693, "mean_coordination": 3.979, "mean_bond_length_angstrom": 1.765, "formation_energy_ev_per_atom": -0.353, "pressure_gpa": 2.552, "static_dielectric_constant": 10.96, "refractive_index": 2.556, "bulk_modulus_gpa": 134.887, "shear_modulus_gpa": 81.106, "electronic_dielectric_constant": 7.439, "hse06_gap_between_levels_at_gamma_ev": 0.744, "failures": [], "structure_from_the_learned_potential": {"cubic_cell_side_angstrom": 10.245, "positions_angstrom": {"B": [[8.837, 4.971, 8.481], [8.992, 9.409, 3.56], [0.893, 3.348, 9.793], [9.458, 6.568, 8.741], [5.061, 9.314, 1.038], [7.388, 0.09, 5.012], [2.302, 8.431, 2.006], [0.589, 0.102, 7.998], [2.21, 5.086, 5.582], [9.557, 8.514, 1.067], [3.217, 4.861, 0.376], [7.792, 2.618, 4.955], [8.911, 1.171, 1.347], [0.808, 7.749, 1.107], [9.48, 6.836, 0.67], [1.092, 0.038, 9.658], [5.154, 7.354, 3.993], [6.967, 9.165, 7.188], [9.662, 9.732, 10.068], [5.339, 2.347, 9.361], [1.055, 3.867, 8.221], [3.332, 9.499, 7.96], [3.802, 8.128, 1.144], [1.187, 4.795, 6.891], [8.838, 4.061, 3.077], [6.302, 6.137, 0.178], [3.21, 7.017, 2.436], [7.776, 1.389, 2.647], [8.527, 7.856, 2.185], [7.299, 1.399, 7.116], [2.153, 0.619, 8.381], [0.882, 4.067, 4.66], [4.557, 2.901, 3.534], [9.851, 4.02, 7.253], [9.06, 7.292, 7.264], [9.656, 3.429, 8.899], [0.766, 6.079, 0.766], [1.563, 4.852, 10.184], [1.492, 6.744, 2.287], [8.885, 8.017, 9.758], [1.919, 10.088, 6.947], [2.051, 5.212, 1.638]], "H": [[7.659, 4.837, 8.229], [9.211, 8.466, 7.087], [5.22, 1.876, 8.26], [7.31, 7.819, 2.004], [2.079, 4.631, 4.368], [9.404, 8.877, 8.957], [9.891, 0.672, 7.556], [9.573, 4.011, 2.137], [6.547, 5.113, 9.846], [6.902, 9.707, 3.076], [9.075, 2.409, 8.878], [0.841, 9.253, 7.266], [9.619, 2.957, 6.711], [1.827, 4.324, 2.421], [4.357, 9.902, 8.413], [7.384, 2.449, 7.649], [5.365, 8.523, 3.807], [8.988, 4.27, 9.622]], "N": [[6.252, 1.755, 10.232], [7.572, 4.833, 2.859], [3.835, 6.833, 3.712], [9.903, 4.925, 4.319], [3.677, 1.774, 3.849], [3.245, 2.598, 6.374], [5.071, 2.987, 2.148], [6.278, 6.577, 4.487], [7.67, 10.219, 3.517], [2.345, 9.63, 2.908], [1.163, 7.834, 4.812], [8.875, 7.861, 3.713], [1.013, 2.623, 4.445], [7.203, 9.097, 5.714], [4.968, 0.234, 1.906], [7.5, 4.01, 5.38], [7.123, 0.192, 7.882], [4.951, 3.963, 4.408], [8.537, 2.509, 3.658], [10.073, 10.225, 3.957], [6.168, 9.259, 0.08], [2.749, 1.807, 1.322], [6.62, 7.962, 7.905], [10.222, 1.579, 1.77], [8.531, 6.585, 6.107], [8.634, 0.533, 0.072], [7.414, 1.383, 5.651], [2.024, 0.21, 5.542]], "Si": [[7.638, 7.532, 5.018], [4.079, 3.892, 9.097], [3.739, 3.167, 1.119], [6.926, 7.833, 9.63], [3.887, 8.297, 6.456], [3.143, 7.406, 8.546], [1.2, 1.676, 0.527], [10.134, 1.698, 3.478], [0.207, 6.746, 3.834], [7.066, 0.351, 9.658], [4.388, 6.444, 0.278], [2.132, 8.728, 10.174], [3.409, 0.692, 2.506], [2.504, 1.795, 5.105], [4.006, 4.125, 5.924], [2.61, 2.515, 8.011], [1.356, 9.477, 4.321], [5.573, 4.624, 7.533], [6.032, 1.646, 1.718], [2.678, 6.95, 5.087], [6.459, 4.828, 4.221], [7.656, 5.95, 1.53], [5.34, 6.89, 7.525], [1.181, 6.143, 8.541], [8.9, 4.926, 5.869]]}}, "structure_relaxed_by_dft": {"cubic_cell_side_angstrom": 10.245, "positions_angstrom": {"B": [[8.917, 5.043, 8.444], [9.008, 9.438, 3.722], [0.871, 3.31, 9.774], [9.619, 6.654, 8.585], [5.11, 9.297, 1.06], [7.347, 0.098, 5.066], [2.329, 8.449, 1.932], [0.586, 0.111, 7.935], [2.326, 5.064, 5.608], [9.499, 8.351, 0.947], [3.274, 4.795, 0.408], [7.781, 2.622, 5.0], [8.925, 1.131, 1.407], [0.806, 7.761, 1.081], [9.99, 6.993, 10.211], [1.054, 0.085, 9.601], [5.18, 7.325, 3.94], [6.883, 9.15, 7.223], [9.622, 9.72, 10.081], [5.263, 2.333, 9.497], [1.066, 3.769, 8.222], [3.324, 9.543, 7.961], [3.842, 8.134, 1.156], [1.222, 4.641, 6.849], [8.461, 3.746, 2.791], [6.373, 6.138, 0.265], [3.211, 7.022, 2.419], [7.783, 1.304, 2.695], [8.44, 7.725, 2.205], [7.265, 1.395, 7.164], [2.14, 0.639, 8.336], [0.919, 4.167, 4.828], [4.517, 2.9, 3.502], [9.84, 4.031, 7.263], [9.113, 7.383, 7.181], [9.62, 3.481, 8.97], [0.886, 6.072, 0.694], [1.632, 4.813, 10.098], [1.464, 6.733, 2.25], [8.885, 8.104, 9.594], [1.914, 10.091, 6.906], [2.074, 5.172, 1.582]], "H": [[7.726, 5.074, 8.305], [9.255, 8.552, 6.946], [5.103, 1.903, 8.385], [7.275, 8.135, 2.084], [2.138, 4.64, 4.405], [9.197, 9.118, 8.88], [9.855, 0.632, 7.5], [9.322, 3.881, 1.98], [6.544, 5.064, 9.995], [6.965, 9.62, 3.146], [8.918, 2.533, 8.947], [0.892, 9.242, 7.193], [9.503, 2.996, 6.714], [1.851, 4.322, 2.402], [4.312, 9.905, 8.534], [7.33, 2.44, 7.712], [5.422, 8.481, 3.705], [9.052, 4.452, 9.628]], "N": [[6.262, 1.747, 0.034], [7.371, 4.639, 2.829], [3.832, 6.846, 3.714], [10.037, 5.133, 4.477], [3.608, 1.802, 3.796], [3.342, 2.514, 6.387], [5.074, 2.946, 2.143], [6.3, 6.54, 4.436], [7.684, 10.206, 3.589], [2.325, 9.642, 2.85], [1.189, 7.846, 4.773], [8.885, 7.927, 3.75], [0.99, 2.671, 4.548], [7.117, 9.101, 5.743], [4.985, 0.198, 1.938], [7.538, 4.014, 5.406], [7.095, 0.178, 7.914], [4.94, 3.902, 4.438], [8.473, 2.458, 3.655], [10.095, 0.011, 4.037], [6.19, 9.248, 0.089], [2.79, 1.742, 1.218], [6.519, 7.953, 7.937], [0.011, 1.549, 1.83], [8.465, 6.627, 6.137], [8.639, 0.548, 0.112], [7.4, 1.394, 5.7], [2.101, 0.185, 5.504]], "Si": [[7.613, 7.555, 5.017], [4.018, 3.958, 9.038], [3.884, 3.026, 0.922], [6.95, 7.815, 9.645], [3.842, 8.274, 6.544], [3.209, 7.331, 8.733], [1.19, 1.686, 0.54], [10.149, 1.741, 3.54], [0.199, 6.748, 3.833], [7.075, 0.353, 9.684], [4.458, 6.359, 0.435], [2.098, 8.783, 10.136], [3.409, 0.697, 2.463], [2.507, 1.811, 5.107], [4.028, 4.079, 5.968], [2.597, 2.527, 7.989], [1.39, 9.478, 4.292], [5.656, 4.585, 7.551], [6.062, 1.6, 1.775], [2.673, 6.943, 5.102], [6.422, 4.76, 4.289], [7.492, 6.054, 1.799], [5.295, 6.826, 7.537], [1.274, 6.052, 8.415], [8.924, 4.989, 5.873]]}}, "run_times": ["melt and quenches on learned NEPs in LAMMPS, and an anneal on PET-MAD-S 1.6, 6 runs (113 to 115 atoms): 4,989 to 7,455 s each on 4 vCPUs (AMD EPYC).", "r²SCAN+rVV10 relaxation in VASP, 4 runs (113 to 115 atoms): 482 to 750 s each on 16 vCPUs (AMD EPYC).", "r²SCAN response to a field in VASP, 3 runs (113 atoms): 860 to 1,927 s each on 16 vCPUs (AMD EPYC).", "r²SCAN+rVV10 force constants in VASP, 3 runs (113 atoms): 434 to 975 s each on 16 vCPUs (AMD EPYC, Intel Xeon).", "r²SCAN+rVV10 elastic constants in VASP, 4 runs (113 to 115 atoms): 832 to 1,212 s each on 16 vCPUs (AMD EPYC).", "HSE06 levels in VASP, 3 runs (113 atoms): 85 to 120 s each on 16 vCPUs (AMD EPYC).", "r²SCAN optical spectrum in VASP, 3 runs (113 atoms): 278 to 470 s each on 16 vCPUs (AMD EPYC)."]}